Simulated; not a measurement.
{"material": "amorphous SiO₂/largely crystalline HfO₂ with an oxide layer of 50% Ce and 50% Sc", "family": "dipole layers between amorphous silica and largely crystalline hafnia", "design": {"dopant": "Sc", "codopant": "Ce", "share": 50}, "added_cations_1e14_per_cm2": {"Ce": 3.63, "Sc": 3.63}, "method": "Learned potentials made this structure. NEP89 quenched the two films, and PET-MAD relaxed them, and then, with every mass set to 25 u, melted the middle of the stack at 5000 K, held it at 3200 K for 4.5 ps, cooled it to 1400 K in 9 ps and then to 100 K, and relaxed it. r²SCAN at 500 eV (PAW, Γ point, dipole correction) then relaxed it for up to 12 steps, towards 0.12 eV/Å. Atoms tagged 0 stayed where the potentials put them, and those tagged 2 moved as one body. The undoped stacks' and crystalline oxides' values were calculated beforehand in the DFT code, with the same PAW files. A threshold shift is the vacuum step of a blank, which is the same stack with a layer of HfO₂, less this stack's.", "check_against_measurements": "This method missed its check: for six elements, differences between mean shifts were 0.32 V off, where 0.25 was allowed and predicting no change gives 0.44. That supports a large change's direction, and not its size. The other quantities are unchecked. No measured shift was compared for Ce. Measured with Sc alone, in other stacks: −0.05 V for a whole film of its oxide, with fixed charge taken out (Adachi et al., ECS Transactions 11(4), 157, 2007).", "limits": "There is no silicon channel, gate metal or fixed charge, and the layer was put at the interface by hand. The potentials have no explicit long-range electrostatics. PET-MAD's energies favour large dipoles more than r²SCAN's do, so it probably exaggerates differences between layers. The slab's free faces can set its gap. The melt's height is fixed by an assumed volume for each oxide, which the added thickness mostly repeats.", "note": "This is one small glass. Its step scatters from glass to glass by 0.6 to 1.2 V, depending on the layer, so only the mean of many is a prediction. A state's shares are as the DFT code divides it among the atoms, and another division would give other shares.", "zero_of_the_shifts": "The blank only adds HfO₂ to HfO₂, which should shift nothing, yet its vacuum step lies 0.26 ± 0.05 V from that of the stack with no layer, for an unknown cause. So the zero of these shifts is unsure by about that much, and those from the blank were mostly more negative than the measured ones.", "threshold_shift_of_all_cells_V": {"mean": -0.417, "standard_error": 0.062, "cells": 126, "mean_from_the_stack_with_no_layer": -0.152}, "r2SCAN": {"vacuum_step_hafnia_less_silica_eV": -1.602, "slab_gap_eV": 1.648, "highest_filled_state_shares": {"O": 0.92, "Si": 0.01, "Hf": 0.01, "Ce": 0.05, "Sc": 0.01}, "lowest_empty_state_shares": {"O": 0.05, "Si": 0.0, "Hf": 0.0, "Ce": 0.95, "Sc": 0.0}, "threshold_shift_V": 0.595, "largest_force_left_eV_per_angstrom": 0.103, "dopants": {"Ce": {"effective_coordination_number": 5.48, "oxygen_bond_angstrom": 2.257, "share_of_its_oxygens_on_Si": 0.5, "share_of_its_oxygens_on_Hf": 0.54}, "Sc": {"effective_coordination_number": 4.08, "oxygen_bond_angstrom": 2.024, "share_of_its_oxygens_on_Si": 0.41, "share_of_its_oxygens_on_Hf": 0.59}}, "Si_O_Si_bridges": 38, "oxygens_on_one_Si": 21, "O_O_bonds": 0}, "structure_from_the_learned_potentials": {"cell_angstrom": [10.5, 10.5, 29.0], "elements": "O Si O Si O O O O O O Si O Si O O O O Si O Si O O O Si O O Si O O O O Si Si Si O O Si O Si O O O O O O O Si Si Si O Si O Si Si O Si O O O O Si O Si Si O O O O O O Si O O Hf O O Hf Hf Hf Hf O Hf O O Hf O Hf Hf Hf Hf O Hf O O O Hf O O Hf Hf O O O O O O O O O O O Hf Hf O O O O O Hf O Hf Hf O Hf Hf O O O Hf O O O O O O O Hf O O O O O O O O Ce Sc Sc O O O O Ce O Sc O O O O Sc Ce O O Ce O O", "tags": "0111001110100100101001000110011000001110001100011101000001111011111110112112122221121222211112211221122221221212112122212112111222211211111212111111111111111111111111", "positions_angstrom": [[3.092, 1.121, 7.525], [10.013, 7.158, 11.94], [5.16, 6.108, 9.853], [6.248, 9.788, 10.655], [2.183, 6.984, 5.734], [3.866, 6.94, 7.774], [1.697, 2.49, 9.19], [10.259, 7.514, 10.352], [5.787, 9.037, 12.027], [9.058, 6.115, 8.443], [3.3, 9.803, 10.584], [5.565, 9.463, 7.366], [1.804, 0.98, 8.49], [0.291, 5.007, 9.973], [3.583, 2.873, 5.711], [0.832, 9.074, 6.372], [7.932, 0.872, 16.194], [8.568, 6.41, 6.932], [2.119, 10.341, 9.572], [7.041, 9.083, 7.928], [3.903, 4.361, 8.008], [3.193, 6.366, 13.509], [1.005, 6.893, 8.045], [4.42, 4.039, 6.494], [9.868, 6.897, 6.043], [5.592, 4.187, 11.706], [5.339, 2.645, 11.228], [9.535, 0.22, 5.364], [8.294, 2.97, 7.993], [3.032, 10.425, 12.073], [4.798, 10.333, 10.093], [8.001, 0.454, 5.897], [0.483, 0.132, 6.099], [3.167, 1.306, 5.92], [6.786, 10.088, 5.159], [8.024, 4.979, 6.31], [0.685, 4.114, 16.538], [6.76, 6.446, 11.909], [6.913, 10.234, 15.668], [7.524, 7.674, 7.174], [7.779, 2.079, 5.718], [0.487, 0.898, 7.546], [6.909, 8.83, 9.498], [10.005, 4.676, 19.722], [7.997, 10.326, 7.426], [5.934, 3.531, 6.7], [3.774, 6.914, 6.13], [7.844, 3.256, 9.577], [2.419, 3.466, 10.26], [3.205, 8.196, 10.664], [7.532, 3.424, 6.642], [9.725, 4.756, 16.939], [3.947, 5.738, 8.881], [5.308, 9.598, 5.77], [4.627, 8.132, 5.418], [0.841, 7.464, 6.521], [4.285, 0.281, 5.352], [6.505, 2.408, 10.064], [7.522, 0.182, 11.097], [9.856, 3.36, 12.856], [1.646, 10.232, 15.811], [4.343, 5.45, 5.666], [10.439, 6.373, 9.199], [6.252, 5.396, 10.841], [9.167, 3.105, 10.492], [10.396, 0.53, 12.834], [1.372, 3.548, 11.551], [2.832, 5.152, 10.033], [5.342, 1.614, 12.473], [1.712, 0.873, 5.287], [10.183, 4.115, 11.34], [7.552, 10.277, 18.573], [3.836, 3.112, 21.834], [8.492, 5.086, 18.488], [5.088, 4.976, 16.464], [9.036, 8.359, 23.789], [9.411, 0.594, 17.473], [10.333, 3.107, 23.417], [2.422, 8.36, 22.316], [5.085, 3.108, 23.419], [6.556, 10.108, 22.027], [5.805, 6.419, 19.924], [1.489, 8.732, 15.283], [9.085, 6.607, 21.831], [6.096, 10.326, 19.888], [9.036, 1.361, 23.789], [10.333, 6.607, 23.417], [10.334, 10.107, 23.418], [7.67, 1.358, 22.313], [1.844, 6.819, 14.851], [0.238, 3.179, 15.31], [0.71, 3.056, 19.787], [6.86, 8.311, 20.114], [9.085, 10.107, 21.832], [3.787, 8.361, 23.792], [6.171, 3.098, 19.824], [2.316, 10.177, 17.343], [3.786, 4.864, 23.793], [2.42, 4.861, 22.317], [2.877, 8.288, 18.245], [7.339, 4.791, 9.812], [0.977, 4.858, 23.839], [3.786, 1.361, 23.792], [9.036, 4.86, 23.79], [1.308, 6.61, 22.028], [4.92, 1.525, 19.759], [9.086, 3.108, 21.831], [6.23, 8.357, 23.837], [7.315, 4.9, 20.246], [6.558, 3.107, 22.028], [1.609, 6.633, 18.133], [5.084, 10.107, 23.418], [6.829, 7.774, 13.352], [1.931, 5.032, 16.001], [6.229, 1.358, 23.84], [5.509, 0.565, 15.555], [1.307, 3.108, 22.03], [1.308, 10.11, 22.029], [7.671, 4.858, 22.314], [7.303, 1.457, 20.324], [2.42, 1.359, 22.317], [8.029, 8.35, 18.241], [9.949, 1.872, 18.873], [7.67, 8.358, 22.314], [3.405, 1.126, 18.495], [9.331, 6.935, 18.984], [7.343, 3.579, 15.043], [3.836, 10.109, 21.833], [5.084, 6.607, 23.417], [6.556, 6.608, 22.027], [3.836, 6.611, 21.833], [4.851, 4.642, 19.59], [1.416, 3.442, 17.856], [0.978, 8.358, 23.841], [9.536, 5.575, 12.032], [2.186, 1.6, 19.997], [0.693, 6.502, 19.858], [1.984, 4.87, 20.18], [7.108, 3.436, 18.071], [0.978, 1.357, 23.841], [4.174, 2.637, 17.454], [6.229, 4.857, 23.839], [1.964, 8.187, 20.107], [4.388, 9.796, 18.777], [6.921, 6.495, 18.117], [8.852, 4.788, 14.468], [8.656, 10.226, 12.573], [2.64, 6.688, 11.708], [3.806, 2.719, 10.631], [5.184, 8.278, 14.434], [7.173, 6.493, 14.843], [9.727, 9.194, 17.693], [0.936, 1.984, 13.61], [8.876, 8.162, 12.563], [5.978, 3.11, 16.382], [4.329, 7.069, 18.85], [2.579, 0.624, 14.792], [3.464, 7.25, 16.456], [7.409, 9.799, 14.14], [5.55, 7.026, 16.04], [4.533, 10.409, 13.61], [0.971, 7.307, 12.635], [10.427, 6.073, 14.687], [3.408, 4.998, 17.809], [6.858, 8.802, 16.536], [0.28, 0.589, 15.946]]}, "structure_after_r2SCAN": {"cell_angstrom": [10.5, 10.5, 29.0], "elements": "O Si O Si O O O O O O Si O Si O O O O Si O Si O O O Si O O Si O O O O Si Si Si O O Si O Si O O O O O O O Si Si Si O Si O Si Si O Si O O O O Si O Si Si O O O O O O Si O O Hf O O Hf Hf Hf Hf O Hf O O Hf O Hf Hf Hf Hf O Hf O O O Hf O O Hf Hf O O O O O O O O O O O Hf Hf O O O O O Hf O Hf Hf O Hf Hf O O O Hf O O O O O O O Hf O O O O O O O O Ce Sc Sc O O O O Ce O Sc O O O O Sc Ce O O Ce O O", "tags": "0111001110100100101001000110011000001110001100011101000001111011111110112112122221121222211112211221122221221212112122212112111222211211111212111111111111111111111111", "positions_angstrom": [[3.092, 1.121, 7.525], [10.192, 7.198, 11.903], [5.129, 6.112, 9.894], [6.32, 9.844, 10.626], [2.183, 6.984, 5.734], [3.866, 6.94, 7.774], [1.714, 2.502, 9.171], [10.332, 7.509, 10.308], [5.907, 9.077, 12.0], [9.058, 6.115, 8.443], [3.377, 9.858, 10.576], [5.565, 9.463, 7.366], [1.804, 0.98, 8.49], [0.296, 4.97, 9.924], [3.583, 2.873, 5.711], [0.832, 9.074, 6.372], [8.25, 0.939, 16.058], [8.568, 6.41, 6.932], [2.151, 10.386, 9.606], [7.041, 9.083, 7.928], [3.903, 4.361, 8.008], [3.428, 6.436, 13.424], [1.005, 6.893, 8.045], [4.42, 4.039, 6.494], [9.868, 6.897, 6.043], [5.66, 4.211, 11.71], [5.384, 2.677, 11.212], [9.535, 0.22, 5.364], [8.294, 2.97, 7.993], [3.147, 10.438, 12.086], [4.871, 10.408, 10.086], [8.001, 0.454, 5.897], [0.483, 0.132, 6.099], [3.167, 1.306, 5.92], [6.786, 10.088, 5.159], [8.024, 4.979, 6.31], [1.099, 4.18, 16.431], [6.883, 6.476, 11.83], [7.218, 10.296, 15.566], [7.524, 7.674, 7.174], [7.779, 2.079, 5.718], [0.487, 0.898, 7.546], [6.932, 8.831, 9.495], [10.485, 4.781, 19.618], [7.997, 10.326, 7.426], [5.934, 3.531, 6.7], [3.774, 6.914, 6.13], [7.855, 3.275, 9.567], [2.458, 3.484, 10.213], [3.319, 8.254, 10.597], [7.532, 3.424, 6.642], [10.12, 4.761, 16.842], [3.947, 5.738, 8.881], [5.308, 9.598, 5.77], [4.627, 8.132, 5.418], [0.841, 7.464, 6.521], [4.285, 0.281, 5.352], [6.518, 2.423, 10.032], [7.618, 0.225, 11.025], [9.998, 3.357, 12.844], [1.966, 10.368, 15.741], [4.343, 5.45, 5.666], [10.452, 6.351, 9.177], [6.288, 5.418, 10.82], [9.152, 3.152, 10.528], [10.592, 0.541, 12.715], [1.439, 3.572, 11.514], [2.819, 5.171, 10.0], [5.424, 1.648, 12.45], [1.712, 0.873, 5.287], [10.249, 4.126, 11.324], [7.946, 10.377, 18.437], [4.428, 3.216, 21.699], [8.951, 5.186, 18.4], [5.482, 5.1, 16.439], [9.628, 8.463, 23.653], [9.713, 0.713, 17.39], [10.925, 3.212, 23.281], [3.014, 8.464, 22.18], [5.677, 3.212, 23.283], [7.148, 10.212, 21.891], [6.259, 6.518, 19.809], [1.888, 8.887, 15.15], [9.677, 6.711, 21.696], [6.531, 10.432, 19.787], [9.628, 1.465, 23.653], [10.925, 6.711, 23.281], [10.926, 10.211, 23.282], [8.262, 1.462, 22.178], [2.178, 6.927, 14.828], [0.689, 3.27, 15.176], [1.144, 3.129, 19.694], [7.322, 8.413, 19.992], [9.677, 10.211, 21.696], [4.379, 8.465, 23.657], [6.641, 3.199, 19.744], [2.696, 10.284, 17.238], [4.378, 4.969, 23.657], [3.012, 4.965, 22.182], [3.331, 8.397, 18.135], [7.317, 4.805, 9.741], [1.569, 4.962, 23.704], [4.378, 1.465, 23.656], [9.628, 4.964, 23.654], [1.9, 6.714, 21.892], [5.402, 1.64, 19.549], [9.679, 3.212, 21.695], [6.822, 8.461, 23.701], [7.804, 5.004, 20.143], [7.15, 3.212, 21.892], [2.02, 6.75, 18.044], [5.676, 10.211, 23.282], [7.048, 7.809, 13.262], [2.33, 5.128, 15.937], [6.821, 1.462, 23.704], [5.767, 0.536, 15.517], [1.899, 3.212, 21.894], [1.9, 10.214, 21.893], [8.263, 4.962, 22.178], [7.77, 1.548, 20.207], [3.012, 1.464, 22.182], [8.46, 8.439, 18.119], [10.386, 1.95, 18.79], [8.262, 8.463, 22.178], [3.841, 1.221, 18.343], [9.79, 7.033, 18.863], [7.662, 3.653, 14.974], [4.428, 10.213, 21.698], [5.676, 6.711, 23.282], [7.149, 6.712, 21.891], [4.428, 6.715, 21.697], [5.33, 4.75, 19.486], [1.812, 3.528, 17.765], [1.57, 8.462, 23.705], [9.71, 5.614, 12.059], [2.682, 1.712, 19.879], [1.151, 6.602, 19.773], [2.485, 4.975, 20.048], [7.545, 3.533, 17.984], [1.57, 1.462, 23.705], [4.518, 2.767, 17.316], [6.821, 4.961, 23.703], [2.471, 8.285, 20.008], [4.816, 9.894, 18.666], [7.381, 6.571, 18.004], [9.194, 4.884, 14.437], [8.836, 10.291, 12.443], [2.813, 6.727, 11.641], [3.845, 2.766, 10.624], [5.475, 8.32, 14.424], [7.491, 6.559, 14.741], [10.13, 9.335, 17.598], [1.167, 1.999, 13.482], [9.054, 8.211, 12.505], [6.346, 3.249, 16.316], [4.816, 7.172, 18.683], [2.858, 0.799, 14.725], [3.815, 7.347, 16.365], [7.636, 9.864, 14.022], [5.93, 7.113, 16.021], [4.714, 10.403, 13.601], [1.159, 7.379, 12.539], [10.773, 6.22, 14.716], [3.786, 5.085, 17.76], [7.257, 8.872, 16.444], [0.584, 0.691, 15.859]]}, "run_times": ["melt and quench of 2 cells with the learned potential PET-MAD, 64 runs (166 atoms): 2,159 to 4,455 s each on 4 vCPUs (AMD EPYC, Intel Xeon).", "r²SCAN relaxation, 127 runs (166 atoms): 387 to 5,953 s each on 16 vCPUs (AMD EPYC, Intel Xeon).", "HSE06 single point, 4 runs (166 atoms): 468 to 1,099 s each on 16 vCPUs (AMD EPYC, Intel Xeon)."]}